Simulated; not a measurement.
{"layers_of": "CH3C", "formula": "C2H3", "series": "Only the coverage changes.", "face": "Co(0001)", "about": "Part of a network of reactions for the thermal atomic layer deposition of Co on itself. The slab was cut from the crystal at rev-vdW-DF2's lattice (a = 2.478, c = 4.003 Å), and is 6.0 Å thick, with its lowest 50% of atoms held. It's a magnet in rev-vdW-DF2, with up to 1.7 μB on an atom, and the learned potentials that proposed its structures take no spin. In rev-vdW-DF2's tests of this slab with Cl, CO and an adatom, a finer k-mesh than the energies' moved an energy of adsorption by up to 0.02 eV (1.2%), a wider cell (where the site was the same) by 0.01 eV (0.7%), and more held layers by 0.02 eV (0.9%), where the percentages are of those energies' mean size. r²SCAN+rVV10 makes the clean slab a stronger magnet than rev-vdW-DF2 does (1.80 μB an atom against 1.67), and can stand apart on it: counted from CH₄ and H₂, it puts a C atom 0.67 eV higher, against at most 0.13 on the pure metals without spin.", "method": "Plane-wave PAW DFT in our DFT code. rev-vdW-DF2 made the structures and vibrations, from starts that learned potentials proposed, and r²SCAN+rVV10, optB88-vdW and RPBE are single points on those structures. optB88-vdW is close kin to rev-vdW-DF2, so their agreement shows little. RPBE has no dispersion, so it binds large fragments too weakly, to the slab and to each other. A star marks what is adsorbed. Energies are electronic, with no zero-point energy unless they say so. PET-MAD ran with D3 dispersion. The slab is Co64, with its lowest 32 atoms held, in a cell of 0.85 nm² by 22.5 Å, with a dipole correction. Its k-mesh is 2×2 shifted for structures and 3×3 shifted for energies, which are extrapolated from a Gaussian smearing of 0.2 eV. Each energy had a search for lower electronic states. rev-vdW-DF2's also tested for a magnet, and the other methods have spin only where it found one. Each layer is the lowest that was found with every copy whole and touching the slab, and with no atom of the slab over about 1.8 Å from its site. It has to repeat with the cell, so an order that doesn't fit is missed. Copies may not come within bonding distance, of about 1.25 single bonds, except by metal, Si or B atoms, or as bare P. Nothing here tests a layer against breaking up, or against a compound of the film.", "known_errors": ["Against 9 binding energies of H, O and small molecules on Ru, Rh and Ir, derived from measurements, the mean absolute error was 0.33 eV (29% of the mean size) in rev-vdW-DF2, 0.49 (43%) in r²SCAN+rVV10, 0.33 (29%) in optB88-vdW and 0.29 (25%) in RPBE. In rev-vdW-DF2, all of them were too strong. RPBE's error is mostly that of NH₃ and two alkanes, which it binds too weakly or not at all. In rev-vdW-DF2, 7 differences between them of over 0.2 eV (0.61 on average) were 25% off, and 100% had the right sign. So rev-vdW-DF2 missed our pass mark (0.2 eV and 25%, with differences under 50% off and 85% right in sign). Trends between faces are barely tested. No measured case had a halogen, a precursor or a large ligand, or was on Mo or a compound.", "Against the 7 densest layers seen in vacuum on Ru and Rh, the mean absolute error was 0.10 of a layer (17% of the mean size) in rev-vdW-DF2, 0.14 (23%) in r²SCAN+rVV10, 0.10 (17%) in optB88-vdW and 0.08 (14%) in RPBE. Ours end where one more molecule binds by under 30 kT, partly at assumed temperatures, and Cl's and Br's were 56% and 31% too dense in rev-vdW-DF2, though slow sticking may limit the measured ones. Against 2 measured falls of binding with coverage on Ru, the mean absolute error was 0.18 eV (41% of the mean size) in rev-vdW-DF2, 0.15 (34%) in r²SCAN+rVV10, 0.18 (40%) in optB88-vdW and 0.07 (16%) in RPBE. So rev-vdW-DF2 met our pass mark (20% in the layers, and 0.2 eV and 50% in the falls). No measured case was of a large ligand, or on Mo or a compound.", "For 42 random fragments and faces, a search twice as long from another seed differed by 0.010 eV a copy on average over 216 counts (4% of their mean change with coverage), and 0.24 at worst, where no atom of the slab had moved by over 0.8 Å. Where one had, it was 0.037 eV a copy on average over 69 counts (11% of their mean change with coverage), and 0.23 at worst.", "In 54 random cases with no spin in the narrower cells, VASP's r²SCAN+rVV10 gave the changes in a copy's mean energy with coverage within 0.011 eV of this program's on average (2.4% of their mean size), and 0.05 eV at worst."], "search": "At each count the learned potential PET-MAD began 48 to 96 relaxations, of ordered and random arrangements and of changes to the lowest. Another learned potential also ranked the lowest, with short anneals. DFT relaxed up to 4 of each count, and a lower one may exist.", "reaction": "2 CH4(g) → CH3C* + 2.5 H2(g)", "how_to_read": "A further copy's energy is the mean for those added since the row before. Structures have z from the clean slab's highest atom, and leave out H. Distances between copies leave out H. Only the last listed copy vibrates, with everything else still, and it needn't be a typical one.", "clean_face_in_rev-vdW-DF2": {"sides_Å": [[9.91, 0.0], [-4.96, 8.58]], "repeats_of_its_smallest_cell": 16, "work_function_eV": 5.21, "highest_atoms_Å": "Co 0.00 1.43 -1.94; Co -1.24 3.57 -1.94; Co -2.48 5.72 -1.94; Co -3.72 7.87 -1.94; Co 2.48 1.43 -1.94; Co 1.24 3.57 -1.94; Co 0.00 5.72 -1.94; Co -1.24 7.87 -1.94; Co 4.96 1.43 -1.94; Co 3.72 3.57 -1.94; Co 2.48 5.72 -1.94; Co 1.24 7.87 -1.94; Co 7.44 1.43 -1.94; Co 6.20 3.58 -1.94; Co 4.96 5.72 -1.94; Co 3.72 7.87 -1.94; Co 1.24 0.71 0.00; Co 0.00 2.86 0.00; Co -1.24 5.01 0.00; Co -2.48 7.15 0.00; Co 3.72 0.72 0.00; Co 2.47 2.86 0.00; Co 1.24 5.01 0.00; Co 0.00 7.15 0.00; Co 6.19 0.71 0.00; Co 4.95 2.86 0.00; Co 3.72 5.01 0.00; Co 2.48 7.15 0.00; Co 8.67 0.71 0.00; Co 7.43 2.86 0.00; Co 6.19 5.01 0.00; Co 4.95 7.15 0.00"}, "layers": [{"copies": 1, "per_nm²": 1.2, "each_further_copy_eV": {"rev-vdW-DF2": 1.32, "r²SCAN+rVV10": 1.84, "optB88-vdW": 1.34, "RPBE": 2.09, "range": "0.77 eV, 47% of their mean size (0.52 eV without RPBE)", "signs": "agree"}, "in_rev-vdW-DF2": {"copies_by_their_bonds": {"C to 3 Co": 1}, "bonds_to_the_slab_Å": {"C–Co": "1.87 to 1.88"}, "mean_bader_charge_e": -0.4, "work_function_eV": 4.75, "moment_of_the_cell_μB": {"clean": 106.89, "with_it": 104.88}, "largest_move_of_a_slab_atom_Å": 0.06, "the_last_copy's_wavenumbers_cm-1": "47 138 144 375 377 392 934 934 1085 1321 1393 1393 2912 2976 2978", "structure_Å": "C 3.72 3.58 1.23; C 3.71 3.58 2.72"}}, {"copies": 3, "per_nm²": 3.5, "each_further_copy_eV": {"rev-vdW-DF2": 1.3, "r²SCAN+rVV10": 1.76, "optB88-vdW": 1.32, "RPBE": 2.15, "range": "0.85 eV, 52% of their mean size (0.46 eV without RPBE)", "signs": "agree"}, "mean_of_all_copies_eV": {"rev-vdW-DF2": 1.31, "r²SCAN+rVV10": 1.79, "optB88-vdW": 1.32, "RPBE": 2.13}, "in_rev-vdW-DF2": {"copies_by_their_bonds": {"C to 3 Co": 3}, "bonds_to_the_slab_Å": {"C–Co": "1.86 to 1.89"}, "to_the_nearest_other_copy_Å": "2.94", "mean_bader_charge_e": -0.41, "work_function_eV": 4.16, "moment_of_the_cell_μB": {"clean": 106.89, "with_it": 100.85}, "largest_move_of_a_slab_atom_Å": 0.17, "the_last_copy's_wavenumbers_cm-1": "164 189 218 354 395 427 931 955 1120 1322 1395 1403 2907 2968 2973", "structure_Å": "C 4.92 5.75 1.26; C 4.70 5.85 2.73; C 7.44 1.39 1.26; C 7.42 1.16 2.73; C 7.49 4.33 1.35; C 7.72 4.46 2.82"}}, {"copies": 4, "per_nm²": 4.7, "each_further_copy_eV": {"rev-vdW-DF2": 1.3, "r²SCAN+rVV10": 1.71, "optB88-vdW": 1.31, "RPBE": 2.24, "range": "0.94 eV, 57% of their mean size (0.41 eV without RPBE)", "signs": "agree"}, "mean_of_all_copies_eV": {"rev-vdW-DF2": 1.3, "r²SCAN+rVV10": 1.77, "optB88-vdW": 1.32, "RPBE": 2.16}, "in_rev-vdW-DF2": {"copies_by_their_bonds": {"C to 3 Co": 4}, "bonds_to_the_slab_Å": {"C–Co": "1.86 to 1.89"}, "to_the_nearest_other_copy_Å": "2.93", "mean_bader_charge_e": -0.41, "work_function_eV": 3.96, "moment_of_the_cell_μB": {"clean": 106.89, "with_it": 98.96}, "largest_move_of_a_slab_atom_Å": 0.17, "the_last_copy's_wavenumbers_cm-1": "172 179 235 354 398 430 934 956 1116 1320 1399 1403 2906 2966 2970", "structure_Å": "C 4.90 5.69 1.30; C 4.62 5.53 2.75; C 7.38 1.40 1.30; C 7.10 1.24 2.75; C 7.49 4.33 1.34; C 7.76 4.48 2.80; C 5.02 8.62 1.34; C 5.28 8.77 2.80"}}, {"copies": 5, "per_nm²": 5.9, "each_further_copy_eV": {"rev-vdW-DF2": 1.34, "r²SCAN+rVV10": 1.95, "optB88-vdW": 1.35, "RPBE": 2.32, "range": "0.98 eV, 56% of their mean size (0.61 eV without RPBE)", "signs": "agree"}, "mean_of_all_copies_eV": {"rev-vdW-DF2": 1.31, "r²SCAN+rVV10": 1.81, "optB88-vdW": 1.33, "RPBE": 2.19}, "in_rev-vdW-DF2": {"copies_by_their_bonds": {"C to 3 Co": 5}, "bonds_to_the_slab_Å": {"C–Co": "1.86 to 1.89"}, "to_the_nearest_other_copy_Å": "2.93 to 2.94", "mean_bader_charge_e": -0.42, "work_function_eV": 3.8, "moment_of_the_cell_μB": {"clean": 106.89, "with_it": 97.03}, "largest_move_of_a_slab_atom_Å": 0.17, "the_last_copy's_wavenumbers_cm-1": "214 236 347 392 399 424 948 951 1132 1320 1408 1410 2914 2970 2990", "structure_Å": "C 4.89 5.66 1.29; C 4.61 5.45 2.74; C 7.35 1.39 1.29; C 7.02 1.26 2.74; C 7.50 4.32 1.34; C 7.76 4.47 2.80; C 2.56 1.47 1.23; C 2.83 1.62 2.69; C 4.97 8.59 1.39; C 5.01 8.62 2.88"}}, {"copies": 6, "per_nm²": 7.1, "each_further_copy_eV": {"rev-vdW-DF2": 1.35, "r²SCAN+rVV10": 1.95, "optB88-vdW": 1.35, "RPBE": 2.35, "range": "1.00 eV, 57% of their mean size (0.60 eV without RPBE)", "signs": "agree"}, "mean_of_all_copies_eV": {"rev-vdW-DF2": 1.32, "r²SCAN+rVV10": 1.83, "optB88-vdW": 1.33, "RPBE": 2.22}, "in_rev-vdW-DF2": {"copies_by_their_bonds": {"C to 3 Co": 6}, "bonds_to_the_slab_Å": {"C–Co": "1.87 to 1.88"}, "to_the_nearest_other_copy_Å": "2.93 to 2.95", "mean_bader_charge_e": -0.43, "work_function_eV": 3.67, "moment_of_the_cell_μB": {"clean": 106.89, "with_it": 95.15}, "largest_move_of_a_slab_atom_Å": 0.17, "the_last_copy's_wavenumbers_cm-1": "138 205 212 363 389 424 930 947 1087 1312 1392 1398 2895 2954 2960", "structure_Å": "C 4.86 5.66 1.28; C 4.53 5.47 2.72; C 7.34 1.37 1.28; C 7.01 1.18 2.72; C 7.45 4.30 1.39; C 7.50 4.33 2.88; C 2.57 1.47 1.22; C 2.84 1.61 2.69; C 4.97 8.59 1.39; C 5.02 8.62 2.88; C 0.09 5.76 1.22; C 0.36 5.90 2.69"}}, {"copies": 7, "per_nm²": 8.2, "each_further_copy_eV": {"rev-vdW-DF2": 1.71, "r²SCAN+rVV10": 2.09, "optB88-vdW": 1.73, "RPBE": 2.95, "range": "1.24 eV, 58% of their mean size (0.38 eV without RPBE)", "signs": "agree"}, "mean_of_all_copies_eV": {"rev-vdW-DF2": 1.37, "r²SCAN+rVV10": 1.87, "optB88-vdW": 1.39, "RPBE": 2.32}, "in_rev-vdW-DF2": {"copies_by_their_bonds": {"C to 3 Co": 7}, "bonds_to_the_slab_Å": {"C–Co": "1.86 to 1.89"}, "to_the_nearest_other_copy_Å": "2.91 to 2.92", "mean_bader_charge_e": -0.42, "work_function_eV": 3.56, "moment_of_the_cell_μB": {"clean": 106.89, "with_it": 93.18}, "largest_move_of_a_slab_atom_Å": 0.18, "the_last_copy's_wavenumbers_cm-1": "203 230 332 364 402 456 933 950 1091 1312 1400 1407 2914 2970 2984", "structure_Å": "C 4.96 5.72 1.35; C 4.96 5.72 2.84; C 7.32 1.36 1.25; C 6.96 1.15 2.68; C 7.48 4.26 1.38; C 7.61 4.19 2.86; C 2.43 4.26 1.37; C 2.31 4.18 2.85; C 2.61 1.35 1.24; C 2.98 1.14 2.68; C 4.96 8.64 1.37; C 4.97 8.79 2.85; C 0.01 5.86 1.25; C 0.01 6.28 2.68"}}, {"copies": 8, "per_nm²": 9.4, "each_further_copy_eV": {"rev-vdW-DF2": 2.36, "r²SCAN+rVV10": 3.02, "optB88-vdW": 2.4, "RPBE": 3.74, "range": "1.38 eV, 48% of their mean size (0.66 eV without RPBE)", "signs": "agree"}, "mean_of_all_copies_eV": {"rev-vdW-DF2": 1.5, "r²SCAN+rVV10": 2.01, "optB88-vdW": 1.52, "RPBE": 2.5}, "in_rev-vdW-DF2": {"copies_by_their_bonds": {"C to 3 Co": 8}, "bonds_to_the_slab_Å": {"C–Co": "1.86 to 1.89"}, "to_the_nearest_other_copy_Å": "2.85", "mean_bader_charge_e": -0.42, "work_function_eV": 3.34, "moment_of_the_cell_μB": {"clean": 106.89, "with_it": 90.88}, "largest_move_of_a_slab_atom_Å": 0.09, "the_last_copy's_wavenumbers_cm-1": "262 278 373 392 418 428 919 939 1128 1311 1411 1416 2957 3010 3029", "structure_Å": "C -3.71 7.86 1.25; C -3.55 7.78 2.72; C 7.45 1.42 1.25; C 7.60 1.33 2.72; C 3.73 3.57 1.25; C 3.88 3.49 2.73; C 0.01 5.72 1.25; C 0.16 5.63 2.73; C 1.27 2.13 1.31; C 1.18 2.18 2.79; C -2.45 4.27 1.31; C -2.53 4.32 2.79; C 3.75 6.42 1.31; C 3.67 6.47 2.79; C 4.98 -0.02 1.31; C 4.90 0.03 2.79"}}, {"copies": 9, "per_nm²": 10.6, "each_further_copy_eV": {"rev-vdW-DF2": 3.47, "r²SCAN+rVV10": 3.8, "optB88-vdW": 3.54, "RPBE": 5.06, "range": "1.59 eV, 40% of their mean size (0.33 eV without RPBE)", "signs": "agree"}, "mean_of_all_copies_eV": {"rev-vdW-DF2": 1.72, "r²SCAN+rVV10": 2.21, "optB88-vdW": 1.74, "RPBE": 2.78}, "in_rev-vdW-DF2": {"copies_by_their_bonds": {"C to 3 Co": 9}, "bonds_to_the_slab_Å": {"C–Co": "1.83 to 1.96"}, "to_the_nearest_other_copy_Å": "2.68 to 2.82", "mean_bader_charge_e": -0.41, "work_function_eV": 3.29, "moment_of_the_cell_μB": {"clean": 106.89, "with_it": 89.24}, "largest_move_of_a_slab_atom_Å": 0.37, "the_last_copy's_wavenumbers_cm-1": "315 321 370 405 430 455 930 946 1127 1310 1419 1440 2985 3036 3061", "structure_Å": "C 2.27 5.80 1.29; C 2.00 5.79 2.75; C 4.85 0.04 1.41; C 4.67 0.09 2.88; C 6.25 2.44 1.38; C 6.29 2.78 2.83; C -3.64 8.11 1.26; C -3.66 8.57 2.68; C 5.03 5.74 1.33; C 5.22 5.73 2.80; C -1.04 3.46 1.17; C -0.54 3.16 2.55; C -1.35 6.25 1.38; C -1.39 6.00 2.85; C 3.57 3.36 1.25; C 3.13 3.03 2.63; C 7.64 -0.03 1.34; C 7.90 0.04 2.80"}}, {"copies": 10, "per_nm²": 11.8, "each_further_copy_eV": {"rev-vdW-DF2": 4.94, "r²SCAN+rVV10": 5.18, "optB88-vdW": 5.13, "RPBE": 6.47, "range": "1.53 eV, 28% of their mean size (0.24 eV without RPBE)", "signs": "agree"}, "mean_of_all_copies_eV": {"rev-vdW-DF2": 2.04, "r²SCAN+rVV10": 2.51, "optB88-vdW": 2.08, "RPBE": 3.15}, "in_rev-vdW-DF2": {"copies_by_their_bonds": {"C to 3 Co": 10}, "bonds_to_the_slab_Å": {"C–Co": "1.84 to 1.94"}, "to_the_nearest_other_copy_Å": "2.70 to 2.72", "mean_bader_charge_e": -0.39, "work_function_eV": 3.12, "moment_of_the_cell_μB": {"clean": 106.89, "with_it": 87.98}, "largest_move_of_a_slab_atom_Å": 0.31, "the_last_copy's_wavenumbers_cm-1": "299 372 392 413 451 473 920 924 1115 1303 1425 1438 2999 3063 3112", "structure_Å": "C 3.70 3.28 1.30; C 3.58 2.94 2.74; C -1.20 6.36 1.28; C -1.08 6.26 2.75; C 5.95 -0.56 1.30; C 5.70 -0.30 2.73; C -1.24 3.57 1.22; C -1.25 3.57 2.69; C 1.14 2.14 1.28; C 1.00 2.07 2.75; C -3.46 7.99 1.30; C -3.12 8.06 2.74; C 6.24 2.22 1.28; C 6.24 2.37 2.75; C 5.09 5.64 1.37; C 5.33 5.56 2.83; C 3.70 8.02 1.37; C 3.64 8.27 2.83; C 2.34 5.63 1.36; C 2.14 5.46 2.82"}}, {"copies": 11, "per_nm²": 12.9, "each_further_copy_eV": {"rev-vdW-DF2": 7.75, "r²SCAN+rVV10": 8.51, "optB88-vdW": 7.98, "RPBE": 9.47, "range": "1.72 eV, 20% of their mean size (0.76 eV without RPBE)", "signs": "agree"}, "mean_of_all_copies_eV": {"rev-vdW-DF2": 2.56, "r²SCAN+rVV10": 3.05, "optB88-vdW": 2.62, "RPBE": 3.73}, "in_rev-vdW-DF2": {"copies_by_their_bonds": {"C to 3 Co": 10, "C to 1 Co; C to 3 Co": 1}, "bonds_to_the_slab_Å": {"C–Co": "1.79 to 2.35"}, "to_the_nearest_other_copy_Å": "2.49 to 2.64", "mean_bader_charge_e": -0.38, "work_function_eV": 2.97, "moment_of_the_cell_μB": {"clean": 106.89, "with_it": 84.9}, "largest_move_of_a_slab_atom_Å": 0.38, "the_last_copy_is_bonded": "C to 3 Co", "the_last_copy's_wavenumbers_cm-1": "380 442 446 474 532 778 940 962 1155 1327 1456 1540 3103 3182 3237", "structure_Å": "C 7.41 1.56 1.30; C 7.18 1.80 2.74; C 3.45 6.26 1.39; C 3.21 5.89 2.83; C 1.28 7.89 1.22; C 1.39 7.95 2.68; C -1.37 7.91 1.27; C -1.23 7.85 2.75; C 3.76 2.03 1.33; C 3.63 1.96 2.79; C 0.03 5.66 0.94; C 0.63 5.05 2.10; C 5.00 4.18 1.40; C 5.17 4.13 2.87; C -2.19 4.29 1.29; C -1.88 4.50 2.74; C -5.15 8.68 1.50; C -5.36 8.79 2.98; C 1.15 2.29 1.38; C 1.00 2.48 2.86; C 6.28 6.49 1.39; C 6.28 6.76 2.83"}}], "denser_layers": "The search stopped once further copies bound over 3.5 eV more weakly than a lone one on PET-MAD. Beyond 9 in the cell further copies bind over 3.5 eV more weakly than a lone one in rev-vdW-DF2, so those rows are forced packings. A real layer may saturate well before that.", "whether_the_methods_agree_on_further_copies": {"margin_eV": 0.05, "on_each_member's_sign": {"agree": 10, "disagree": 0}, "on_each_pair's_order": {"agree": 35, "disagree": 3, "too_close_to_tell": 7}}, "doubts": ["Some of these results are doubtful; see the notes after them."], "notes_on_the_results": {"doubts": ["The layer of 3 changes the cell's moment by -6.0 μB in rev-vdW-DF2, but by -3.6 in r²SCAN+rVV10, so their magnetic states may differ.", "The layer of 4 changes the cell's moment by -7.9 μB in rev-vdW-DF2, but by -4.7 in r²SCAN+rVV10, so their magnetic states may differ.", "The layer of 5 changes the cell's moment by -9.9 μB in rev-vdW-DF2, but by -5.9 in r²SCAN+rVV10, so their magnetic states may differ.", "The layer of 6 changes the cell's moment by -11.7 μB in rev-vdW-DF2, but by -7.4 in r²SCAN+rVV10, so their magnetic states may differ.", "The layer of 7 changes the cell's moment by -13.7 μB in rev-vdW-DF2, but by -8.0 in r²SCAN+rVV10, so their magnetic states may differ.", "The layer of 8 changes the cell's moment by -16.0 μB in rev-vdW-DF2, but by -10.0 in r²SCAN+rVV10, so their magnetic states may differ.", "The layer of 9 changes the cell's moment by -17.7 μB in rev-vdW-DF2, but by -12.7 in r²SCAN+rVV10, so their magnetic states may differ.", "The layer of 10 changes the cell's moment by -18.9 μB in rev-vdW-DF2, but by -12.8 in r²SCAN+rVV10, so their magnetic states may differ.", "The layer of 11 changes the cell's moment by -22.0 μB in rev-vdW-DF2, but by -15.1 in r²SCAN+rVV10, so their magnetic states may differ."]}, "run_times": ["a search for a fragment's layers with the learned potential PET-MAD (119 atoms): 2,203 s on 16 vCPUs (AMD EPYC).", "anneals by molecular dynamics, and relaxations with a learned potential, and not DFT, 10 runs (69 to 119 atoms): 74 to 157 s each on one shared H100.", "relaxations with a learned potential, and not DFT, 10 runs (69 to 119 atoms): 1 to 3 s each on one shared H100.", "rev-vdW-DF2 relaxation of a slab in our DFT code, 40 runs (64 to 119 atoms): 82 to 804 s each on 16 vCPUs (AMD EPYC, Intel Xeon).", "rev-vdW-DF2 single point on a slab in our DFT code, with a search for lower electronic states, 8 runs (64 to 99 atoms): 138 to 642 s each on 16 vCPUs (AMD EPYC, Intel Xeon).", "r²SCAN+rVV10 single point on a slab in our DFT code, with a search for lower electronic states, 7 runs (64 to 99 atoms): 241 to 964 s each on 16 vCPUs (AMD EPYC, Intel Xeon).", "optB88-vdW single point on a slab in our DFT code, with a search for lower electronic states, 7 runs (64 to 99 atoms): 189 to 503 s each on 16 vCPUs (AMD EPYC, Intel Xeon).", "RPBE single point on a slab in our DFT code, with a search for lower electronic states, 7 runs (64 to 99 atoms): 124 to 462 s each on 16 vCPUs (AMD EPYC, Intel Xeon).", "rev-vdW-DF2 force constants of an adsorbate by finite differences in our DFT code, 10 runs (69 to 119 atoms): 530 to 2,189 s each on 16 vCPUs (AMD EPYC, Intel Xeon).", "rev-vdW-DF2 single point on a slab in our DFT code, with a search for lower electronic states, 4 runs (104 to 119 atoms): 99 to 182 s each on 32 vCPUs (AMD EPYC, Intel Xeon).", "r²SCAN+rVV10 single point on a slab in our DFT code, with a search for lower electronic states, 4 runs (104 to 119 atoms): 212 to 446 s each on 32 vCPUs (AMD EPYC, Intel Xeon).", "optB88-vdW single point on a slab in our DFT code, with a search for lower electronic states, 4 runs (104 to 119 atoms): 108 to 144 s each on 32 vCPUs (AMD EPYC).", "RPBE single point on a slab in our DFT code, with a search for lower electronic states, 4 runs (104 to 119 atoms): 77 to 128 s each on 32 vCPUs (AMD EPYC)."]}